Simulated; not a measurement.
{"material": "R-3m Bi₃Se₄(0001) on P6₃/mmc Ho(0001)", "family": "joints between two conductors", "design": {"substrate": "Ho", "film": "Bi3Se4", "fit": 1}, "method": "One abrupt interface between two stoichiometric slabs in vacuum, at 0 K, with the film strained to the substrate. Indices are on the axes of each space group's standard setting. Each crystal was relaxed beforehand in r²SCAN+rVV10 in VASP. The learned potential PET-MAD ranked its faces and endings, and with D3 chose the arrangement, and but for magnetic metals and some other magnets set the film's thinning and inner displacements and each slab's far face, which DFT holds as they are. r²SCAN+rVV10 in our DFT code (PAW, 480 eV, dipole correction) relaxed up to 6 Å on each side of the interface, and the same atoms of each slab alone, for up to three pairs of endings. The values are those of the pair with the highest work of separation less the cost of its two cuts, which is the potential's less what the bare slabs gain in DFT.", "check_against_measurements": {"summary": "The works were compared with published values for 30 pairs. The 6 pairs of solid elements, whose values rest on estimated surface energies, were 0.27 J/m² off (root mean square), but the 24 of a metal on a carbide, nitride or boride, mostly measured as liquid drops and then raised by 28% (the median by which the solid metals' calculated surface energies exceed their liquids' measured surface tensions), were 1.3 J/m² too high on average, and their differences hardly beat predicting none (1.15 against 1.26 J/m²). The work functions of 41 faces, nearly all of elements, were 0.31 eV off, and 0.11 eV too low on average. Works between other compounds, and the distance, are unchecked. About a fifth of the library was added after this comparison: most of its magnets, ordered alloys and semimetals, every crystal of over 24 atoms, and those with Pr, Nd or a noble gas.", "properties": {"work of separation": {"bar": "missed, with an error in a change of 1.18 J/m², against a bar of 0.45 and 1.44 for predicting no change", "least_change_taken_as_resolved": "1.45 J/m²"}, "contact potential": {"bar": "missed, with an error in a change of 0.41 eV, against a bar of 0.30 and 0.82 for predicting no change", "least_change_taken_as_resolved": "0.45 eV"}}}, "known_limit": "Where our DFT code holds a lanthanide's 4f shell in the core, it uses pslibrary's PAW files with an added f projector. That projector was set by agreement with VASP, so a repeat in VASP isn't wholly independent.", "warnings": ["The 4f electrons of Ho are held in the core, as for a trivalent atom, by pslibrary's PAW files with an added f projector that was set by agreement with VASP.", "Nothing tests how far the two crystals would react in time, or whether this interface could be grown. Other faces, endings or oxygen contents can give very different values."], "caution": "Some of these results are doubtful; see the notes after them.", "substrate": {"formula": "Ho", "space_group": "P6_3/mmc", "lattice_lengths_A": [3.595, 3.595, 5.544], "face": "(0001)", "cells_in_the_ending": 1, "outer_planes_before_relaxing": "Ho, Ho at 2.8 Å", "bare_work_function_eV": 3.36}, "film": {"formula": "Bi3Se4", "space_group": "R-3m", "lattice_lengths_A": [4.327, 4.327, 37.874], "face": "(0001)", "cells_in_the_ending": 1, "outer_planes_before_relaxing": "Se, Bi at 1.4 Å", "on_the_relaxed_bare_face": "each element's outermost atom lies at a depth of 0.0 Å for Se and 0.6 Å for Bi", "note": "The lattice lengths are the unstrained crystal's, and the bare levels the strained film's.", "bare_work_function_eV": 4.94}, "fit": "9 cells of Bi₃Se₄(0001) on 13 of Ho(0001), with [11-20] along [7-5-20], in 145.5 Å² and 128 atoms; the film is strained by −0.2% and −0.2% in the plane and +0.3% along its normal", "values": {"work_of_separation_J_per_m2": 2.99, "shortest_distance_across_A": 2.72, "contact_potential_eV": 1.58}, "standard_errors": {}, "definitions": {"work_of_separation_J_per_m2": "The energy to part the interface into two relaxed slabs, with the film still strained.", "shortest_distance_across_A": "The shortest distance between an atom of the substrate and one of the film.", "contact_potential_eV": "The film's work function less the substrate's, on the bare faces that join."}, "search": ["the learned potential PET-MAD, with D3's dispersion, relaxed 32 placings, and has a work of separation of 2.90 J/m² for this one", "Ho ends, before relaxing and in one cell of its face, in Ho, Ho at 2.8 Å", "Bi₃Se₄ ends, before relaxing and in one cell of its face, in Se, Bi at 1.4 Å", "the potential has no spin, and was given Y in place of Ho"], "other_endings": [], "bonding": "shortest distance across 2.72 Å (Se–Ho, the film's atom first); contacts within 1.17 times their covalent radii and 0.7 Å of both atoms' shortest: Se–Ho 19.9 per nm² at 2.72–3.23 Å, Bi–Ho 6.9 per nm² at 3.14–3.53 Å", "structure": {"cell_A": [[-3.595, 12.452, 0.0], [-8.987, -9.339, 0.0], [0.0, 0.0, 38.4]], "symbols": "Ho Ho Ho Ho Ho Ho Ho Ho Ho Ho Ho Ho Ho Ho Ho Ho Ho Ho Ho Ho Ho Ho Ho Ho Ho Ho Ho Ho Ho Ho Ho Ho Ho Ho Ho Ho Ho Ho Ho Ho Ho Ho Ho Ho Ho Ho Ho Ho Ho Ho Ho Ho Ho Ho Ho Ho Ho Ho Ho Ho Ho Ho Ho Ho Ho Se Bi Se Bi Se Bi Se Se Bi Se Bi Se Bi Se Se Bi Se Bi Se Bi Se Se Bi Se Bi Se Bi Se Se Bi Se Bi Se Bi Se Se Bi Se Bi Se Bi Se Se Bi Se Bi Se Bi Se Se Bi Se Bi Se Bi Se Se Bi Se Bi Se Bi Se", "substrate_atoms": 65, "positions_from_the_learned_potential_A": [[-5.39, -5.2, 7.13], [-7.19, -4.15, 9.89], [-5.39, -5.19, 12.76], [-7.19, -4.17, 15.67], [-5.36, -5.2, 18.6], [-7.19, -2.09, 7.13], [-8.99, -1.04, 9.89], [-7.19, -2.08, 12.76], [-8.97, -1.02, 15.65], [-7.17, -2.14, 18.54], [-8.99, 1.02, 7.13], [-10.78, 2.07, 9.89], [-8.99, 1.04, 12.76], [-10.8, 2.12, 15.74], [-8.78, 1.02, 18.44], [-3.59, -2.09, 7.13], [-5.39, -1.04, 9.89], [-3.59, -2.08, 12.76], [-5.38, -1.05, 15.65], [-3.61, -1.93, 18.69], [-5.39, 1.02, 7.13], [-7.19, 2.07, 9.89], [-5.39, 1.04, 12.76], [-7.18, 2.11, 15.55], [-5.4, 1.15, 18.3], [-7.19, 4.14, 7.13], [-8.99, 5.19, 9.89], [-7.19, 4.15, 12.76], [-9.0, 5.16, 15.7], [-7.23, 4.14, 18.64], [-1.8, 1.02, 7.13], [-3.59, 2.07, 9.89], [-1.8, 1.04, 12.76], [-3.56, 2.12, 15.55], [-1.9, 0.97, 18.34], [-3.59, 4.14, 7.13], [-5.39, 5.19, 9.89], [-3.59, 4.15, 12.76], [-5.43, 5.17, 15.68], [-3.6, 4.17, 18.59], [-5.39, 7.25, 7.13], [-7.19, 8.3, 9.89], [-5.39, 7.26, 12.76], [-7.2, 8.32, 15.7], [-5.38, 7.27, 18.46], [-10.78, 4.14, 7.13], [-8.99, -7.27, 9.89], [-10.78, 4.15, 12.76], [-8.95, -7.28, 15.66], [-10.95, 3.47, 19.57], [-8.99, -5.2, 7.13], [-1.8, 5.19, 9.89], [-8.99, -5.19, 12.76], [-1.76, 5.18, 15.7], [-9.02, -5.25, 18.68], [-10.78, -2.09, 7.13], [-3.59, 8.3, 9.89], [-10.78, -2.08, 12.76], [-3.56, 8.24, 15.57], [-10.7, -1.97, 18.63], [-3.59, 10.36, 7.13], [-1.8, -1.04, 9.89], [-3.59, 10.38, 12.76], [-1.85, -1.07, 15.55], [-3.77, 10.2, 18.31], [-7.63, 4.35, 31.27], [-10.02, 3.65, 29.87], [-8.22, 1.92, 27.88], [-10.62, 1.23, 26.24], [-9.99, 3.7, 24.78], [-8.33, 2.69, 21.55], [-10.79, 0.44, 20.23], [-5.23, -3.96, 31.27], [-7.62, -4.65, 29.87], [-9.42, 6.07, 27.88], [-8.22, -7.07, 26.24], [-7.56, -4.53, 24.58], [-8.81, 5.53, 22.53], [-7.13, -6.37, 20.35], [-6.43, 0.19, 31.27], [-8.82, -0.5, 29.87], [-7.02, -2.23, 27.88], [-9.42, -2.92, 26.24], [-8.81, -0.56, 24.65], [-7.15, -2.24, 22.47], [-9.01, -3.14, 20.57], [-4.63, 7.46, 31.27], [-7.02, 6.77, 29.87], [-5.23, 5.03, 27.88], [-7.62, 4.34, 26.24], [-7.03, 6.73, 24.67], [-5.35, 3.26, 21.14], [-7.02, 6.33, 20.56], [-2.23, -0.84, 31.27], [-4.63, -1.53, 29.87], [-6.43, 9.19, 27.88], [-5.23, -3.96, 26.24], [-4.67, -1.58, 24.7], [-5.71, 9.09, 21.26], [-5.34, -3.16, 20.48], [-3.43, 3.31, 31.27], [-5.82, 2.62, 29.87], [-4.03, 0.88, 27.88], [-6.42, 0.19, 26.24], [-5.83, 2.59, 24.76], [-4.33, 0.42, 21.17], [-7.04, -0.06, 20.49], [-10.62, 1.23, 31.27], [-4.03, 9.88, 29.87], [-11.22, -1.19, 27.88], [-4.63, 7.45, 26.24], [-3.99, 9.81, 24.76], [-3.01, 8.2, 22.36], [-3.55, 6.28, 20.37], [-8.22, -7.07, 31.27], [-1.63, 1.58, 29.87], [-12.42, 2.96, 27.88], [-2.23, -0.85, 26.24], [-1.74, 1.65, 24.73], [-11.91, 3.08, 22.61], [-1.14, -0.68, 20.47], [-9.42, -2.92, 31.27], [-2.83, 5.73, 29.87], [-10.02, -5.34, 27.88], [-3.43, 3.3, 26.24], [-2.83, 5.78, 24.69], [-9.17, -6.47, 22.6], [-1.91, 2.81, 20.4]], "relaxed_positions_A": [[-5.39, -5.2, 7.13], [-7.19, -4.15, 9.89], [-5.39, -5.19, 12.76], [-7.21, -4.14, 15.53], [-5.39, -5.22, 18.44], [-7.19, -2.09, 7.13], [-8.99, -1.04, 9.89], [-7.19, -2.08, 12.76], [-8.98, -1.01, 15.55], [-7.17, -2.16, 18.43], [-8.99, 1.02, 7.13], [-10.78, 2.07, 9.89], [-8.99, 1.04, 12.76], [-10.79, 2.15, 15.69], [-8.8, 1.0, 18.31], [-3.59, -2.09, 7.13], [-5.39, -1.04, 9.89], [-3.59, -2.08, 12.76], [-5.38, -1.04, 15.55], [-3.58, -1.96, 18.57], [-5.39, 1.02, 7.13], [-7.19, 2.07, 9.89], [-5.39, 1.04, 12.76], [-7.17, 2.1, 15.47], [-5.39, 1.14, 18.16], [-7.19, 4.14, 7.13], [-8.99, 5.19, 9.89], [-7.19, 4.15, 12.76], [-8.99, 5.19, 15.55], [-7.22, 4.11, 18.45], [-1.8, 1.02, 7.13], [-3.59, 2.07, 9.89], [-1.8, 1.04, 12.76], [-3.56, 2.13, 15.45], [-1.91, 0.94, 18.15], [-3.59, 4.14, 7.13], [-5.39, 5.19, 9.89], [-3.59, 4.15, 12.76], [-5.45, 5.19, 15.56], [-3.62, 4.16, 18.34], [-5.39, 7.25, 7.13], [-7.19, 8.3, 9.89], [-5.39, 7.26, 12.76], [-7.21, 8.34, 15.6], [-5.42, 7.28, 18.31], [-10.78, 4.14, 7.13], [-8.99, -7.27, 9.89], [-10.78, 4.15, 12.76], [-8.93, -7.26, 15.56], [-10.92, 3.45, 19.42], [-8.99, -5.2, 7.13], [-1.8, 5.19, 9.89], [-8.99, -5.19, 12.76], [-1.75, 5.19, 15.59], [-9.09, -5.24, 18.57], [-10.78, -2.09, 7.13], [-3.59, 8.3, 9.89], [-10.78, -2.08, 12.76], [-3.55, 8.24, 15.47], [-10.72, -1.96, 18.49], [-3.59, 10.36, 7.13], [-1.8, -1.04, 9.89], [-3.59, 10.38, 12.76], [-1.84, -1.07, 15.45], [-3.75, 10.22, 18.14], [-7.62, 4.33, 31.12], [-10.01, 3.64, 29.72], [-8.22, 1.91, 27.74], [-10.61, 1.21, 26.1], [-9.97, 3.69, 24.65], [-8.32, 2.69, 21.4], [-10.82, 0.44, 20.11], [-5.22, -3.97, 31.12], [-7.61, -4.66, 29.72], [-9.41, 6.06, 27.74], [-8.21, -7.09, 26.1], [-7.54, -4.46, 24.42], [-8.93, 5.53, 22.38], [-7.21, -6.39, 20.18], [-6.42, 0.18, 31.12], [-8.81, -0.51, 29.72], [-7.02, -2.25, 27.74], [-9.41, -2.94, 26.1], [-8.82, -0.53, 24.5], [-7.12, -2.22, 22.33], [-9.02, -3.13, 20.45], [-4.62, 7.44, 31.12], [-7.02, 6.75, 29.72], [-5.22, 5.02, 27.74], [-7.62, 4.32, 26.1], [-7.05, 6.73, 24.51], [-5.33, 3.27, 20.98], [-7.08, 6.25, 20.34], [-2.23, -0.86, 31.12], [-4.62, -1.55, 29.72], [-6.42, 9.17, 27.74], [-5.22, -3.98, 26.1], [-4.64, -1.57, 24.55], [-5.61, 9.12, 21.11], [-5.32, -3.18, 20.38], [-3.42, 3.29, 31.12], [-5.82, 2.6, 29.72], [-4.02, 0.87, 27.74], [-6.42, 0.17, 26.1], [-5.83, 2.6, 24.63], [-4.31, 0.41, 21.02], [-7.04, -0.04, 20.29], [-10.61, 1.22, 31.12], [-4.02, 9.86, 29.72], [-11.21, -1.21, 27.74], [-4.62, 7.44, 26.1], [-3.96, 9.82, 24.58], [-2.91, 8.07, 22.2], [-3.58, 6.24, 20.19], [-8.22, -7.09, 31.12], [-1.62, 1.56, 29.72], [-12.41, 2.94, 27.74], [-2.22, -0.86, 26.1], [-1.73, 1.62, 24.58], [-11.87, 3.11, 22.45], [-1.16, -0.7, 20.29], [-9.42, -2.93, 31.12], [-2.82, 5.71, 29.72], [-10.01, -5.36, 27.74], [-3.42, 3.29, 26.1], [-2.82, 5.77, 24.53], [-9.14, -6.47, 22.47], [-1.99, 2.75, 20.22]], "largest_force_eV_per_A": 0.074}, "notes_on_the_results": {"warnings": ["The joined cell has rearranged, moving an atom of Ho in Ho by 1.3 Å and an atom of Bi in Bi₃Se₄ by 2.3 Å, and another search could end elsewhere.", "The crystals have begun to react or mix, and the values include that. These atoms have lost at least half of their shortest bonds to their own crystal, and are bonded to the other: 3 Bi of Bi₃Se₄ (from Se to Ho) and 1 Se of Bi₃Se₄ (from Bi to Ho).", "Alone, the slab of Bi₃Se₄ has rearranged, moving an atom of Bi by 2.8 Å. Its bare levels are that slab's, and the work is measured against it."]}, "run_times": ["structure search with the learned potential PET-MAD and D3 (128 atoms): 398 s on 16 vCPUs (AMD EPYC).", "r²SCAN+rVV10 relaxation of a slab in our DFT code, 3 runs (63 to 128 atoms): 89 to 1,609 s each on 16 vCPUs (AMD EPYC, Intel Xeon).", "r²SCAN+rVV10 single point of a slab in our DFT code (128 atoms): 396 s on 60 vCPUs (AMD EPYC).", "r²SCAN+rVV10 single point of a slab in our DFT code, 2 runs (63 to 65 atoms): 134 to 252 s each on 16 vCPUs (AMD EPYC)."]}